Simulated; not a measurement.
{"formula": "CuMgPdF6", "space_group": "P4_2nm", "property": "electric field gradients and quadrupole couplings", "method": {"name": "r²SCAN+U (U = 3 eV on Cu)", "program": "dft", "known_error": "In our tests on 74 crystals, none a known magnet or with a U, 83 quadrupole couplings lay typically 10% from the measured ones, but small ones can be far off, and in four salts with nearly degenerate d orbitals Fe's Mössbauer splittings were mostly 1.6 to 3 times too large."}, "notes": ["The gradients are for atoms at rest. Vzz is the tensor's principal value of largest size. A coupling is the size of eQVzz/h, for the isotope's tabulated quadrupole moment Q (Stone, IAEA, INDC(NDS)-0833, 2021). A site's number counts its element's sites in the structure's order.", "The gradients are those of the magnetic state, whose order, uneven filling of the orbitals or slight distortion can give a site a gradient or an asymmetry that the structure's symmetry forbids. Where it makes a site's atoms differ, the largest is given. An NQR line leaves out the hyperfine field of that order, which would split it.", "The remaining notes are on the crystal's structure and ground state.", "r²SCAN+U can choose the wrong magnetic order, or give one to a crystal that really has none.", "Where Cu is beyond divalent, the gap and the moments can be false: r²SCAN with a U gave both to LaCuO₃, whose films are paramagnetic metals (Wang et al., arXiv:2504.07369, 2025)."], "caution": "Some of these results are doubtful; see the notes after them.", "structure": {"cell": {"a": 4.726, "c": 9.67}, "sites": [["Cu", "2a", 0, 0, 0], ["Mg", "2a", 0, 0, 0.3356], ["Pd", "2a", 0, 0, 0.669], ["F", "4c", 0.1838, 0.1838, 0.174], ["F", "4c", 0.2104, 0.2104, 0.4913], ["F", "4c", 0.2073, 0.2073, 0.8421]], "relaxed_in": "r²SCAN+U (U = 3 eV on Cu)", "starting_structure": "a calculated one from the Alexandria database"}, "values": {"sites": {"Cu": {"Vzz_1e21_V_per_m2": 31.0, "asymmetry": 0.19, "Vzz_axis": "at right angles to c (towards a neighbouring F)", "isotope": "63Cu", "quadrupole_coupling_size_MHz": 165, "highest_NQR_line_MHz": 82.9}, "Mg": {"Vzz_1e21_V_per_m2": -0.98, "asymmetry": 0.87, "isotope": "25Mg", "quadrupole_coupling_size_MHz": 4.72, "highest_NQR_line_MHz": 1.28}, "Pd": {"Vzz_1e21_V_per_m2": null}, "F1": {"Vzz_1e21_V_per_m2": -7.8, "asymmetry": 0.77}, "F2": {"Vzz_1e21_V_per_m2": 9.57, "asymmetry": 0.99}, "F3": {"Vzz_1e21_V_per_m2": -8.25, "asymmetry": 0.35}}}, "ground_state": {"method": "r²SCAN+U", "program": "dft", "energy_above_hull_meV_per_atom": 33, "magnetic_order": "antiferromagnetic", "kind_of_order_is_decided_in_this_method": false}, "notes_on_the_results": {"notes": ["In 10²¹ V/m², Vzz comes out as −7.34 (asymmetry 0.13) at Pd. That isn't given as a value, since it's what is left of large parts that cancel, on which our codes have disagreed.", "By Löwdin's projections, Cu's d orbitals hold 9.14 electrons, and dxy + dx²−y² − (dxz + dyz)/2 − dz² is +0.81, with z along the axis of Vzz. These counts move charge from anions to cations, so they compare only between sites with like neighbours, and to about 0.03 electron. A positive imbalance makes Vzz more positive, but uneven p orbitals, which aren't counted, often outweigh it.", "Where the asymmetry is near 1, Vzz's sign and axis say little.", "The remaining notes are on the crystal's structure and ground state.", "The magnetic order is undecided, since the lowest states are too close to rank with confidence.", "The electrons with a U may settle in several states, and this is the lowest that a search found in this cell.", "The crystal has moments on Pd, which has no U, and in our tests on such compounds the gap in r²SCAN+U was typically a third of HSE06's."]}, "run_times": {"this_property": ["r²SCAN+U single point with electric field gradients (18 atoms, 192 k-points, spin-polarised): 40 s on 16 vCPUs (AMD EPYC).", "r²SCAN+U single point (18 atoms, 192 k-points, spin-polarised): 38 s on 16 vCPUs (AMD EPYC).", "Together these used 21 vCPU-minutes."]}}